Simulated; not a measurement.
{"material": "amorphous SiO₂/largely crystalline HfO₂ with an oxide layer of 75% Na and 25% Ta", "family": "dipole layers between amorphous silica and largely crystalline hafnia", "design": {"dopant": "Na", "codopant": "Ta", "share": 25}, "added_cations_1e14_per_cm2": {"Na": 5.44, "Ta": 1.81}, "method": "Learned potentials made this structure. NEP89 quenched the two films, and PET-MAD relaxed them, and then, with every mass set to 25 u, melted the middle of the stack at 5000 K, held it at 3200 K for 4.5 ps, cooled it to 1400 K in 9 ps and then to 100 K, and relaxed it. r²SCAN at 500 eV (PAW, Γ point, dipole correction) then relaxed it for up to 12 steps, towards 0.12 eV/Å. Atoms tagged 0 stayed where the potentials put them, and those tagged 2 moved as one body. The undoped stacks' and crystalline oxides' values were calculated beforehand in the DFT code, with the same PAW files. A threshold shift is the vacuum step of a blank, which is the same stack with a layer of HfO₂, less this stack's.", "check_against_measurements": "This method missed its check: for six elements, differences between mean shifts were 0.32 V off, where 0.25 was allowed and predicting no change gives 0.44. That supports a large change's direction, and not its size. The other quantities are unchecked. No measured shift was compared for Na.", "limits": "There is no silicon channel, gate metal or fixed charge, and the layer was put at the interface by hand. The potentials have no explicit long-range electrostatics. PET-MAD's energies favour large dipoles more than r²SCAN's do, so it probably exaggerates differences between layers. The slab's free faces can set its gap. The melt's height is fixed by an assumed volume for each oxide, which the added thickness mostly repeats.", "note": "This is one small glass. Its step scatters from glass to glass by 0.6 to 1.2 V, depending on the layer, so only the mean of many is a prediction. A state's shares are as the DFT code divides it among the atoms, and another division would give other shares.", "zero_of_the_shifts": "The blank only adds HfO₂ to HfO₂, which should shift nothing, yet its vacuum step lies 0.26 ± 0.05 V from that of the stack with no layer, for an unknown cause. So the zero of these shifts is unsure by about that much, and those from the blank were mostly more negative than the measured ones.", "threshold_shift_of_all_cells_V": {"mean": -1.334, "standard_error": 0.088, "cells": 127, "mean_from_the_stack_with_no_layer": -1.066}, "r2SCAN": {"vacuum_step_hafnia_less_silica_eV": 0.221, "slab_gap_eV": 3.953, "highest_filled_state_shares": {"O": 0.96, "Si": 0.0, "Hf": 0.04, "Na": 0.0, "Ta": 0.0}, "lowest_empty_state_shares": {"O": 0.67, "Si": 0.22, "Hf": 0.01, "Na": 0.08, "Ta": 0.02}, "threshold_shift_V": -2.145, "largest_force_left_eV_per_angstrom": 0.093, "dopants": {"Na": {"effective_coordination_number": 4.01, "oxygen_bond_angstrom": 2.359, "share_of_its_oxygens_on_Si": 0.45, "share_of_its_oxygens_on_Hf": 0.55}, "Ta": {"effective_coordination_number": 5.33, "oxygen_bond_angstrom": 1.96, "share_of_its_oxygens_on_Si": 0.25, "share_of_its_oxygens_on_Hf": 0.83}}, "Si_O_Si_bridges": 45, "oxygens_on_one_Si": 6, "O_O_bonds": 0}, "structure_from_the_learned_potentials": {"cell_angstrom": [10.5, 10.5, 29.0], "elements": "O O O O O Si O Si O O O O Si O Si O Si O Si O O O O Si O Si Si Si O Si O O O Si O Si Si O Si Si O O Si O O Si O Si O O O O O O O Si Si O O O O Si O O O O O O Si O O Si O O O O Hf O Hf Hf Hf Hf O O O O O O O Hf O O O O O O Hf O Hf Hf O O O O O O Hf O O O O Hf O Hf O O O Hf O Hf O O O O Hf O O O O O Hf Hf Hf O O Hf Hf O O Hf O Hf Hf Hf O O Na Na O Na O O O Ta Na Na Ta Na O O", "tags": "1110100010101001100111111110100100011111110100100011001110100000010000101121112222212122212111212212111121221121212122222211221222121111121121121111111111111111", "positions_angstrom": [[3.634, 2.046, 10.11], [2.513, 7.674, 10.137], [5.879, 2.624, 15.908], [7.817, 4.798, 8.255], [9.0, 5.664, 13.011], [1.522, 1.25, 6.504], [5.402, 3.393, 7.998], [4.64, 0.647, 6.636], [5.733, 9.471, 13.44], [2.52, 8.545, 5.684], [3.617, 4.514, 9.986], [1.077, 5.396, 6.985], [4.219, 0.634, 9.674], [9.558, 6.74, 8.216], [8.636, 4.002, 7.099], [9.564, 1.386, 10.042], [3.533, 7.421, 11.386], [3.071, 0.876, 6.39], [10.462, 2.067, 8.858], [3.552, 8.792, 12.26], [5.0, 7.296, 10.668], [7.438, 6.836, 9.668], [3.995, 0.846, 13.176], [7.429, 5.752, 13.373], [9.706, 3.256, 12.076], [9.658, 10.423, 14.106], [4.539, 10.085, 12.446], [1.106, 8.886, 6.402], [9.416, 5.207, 10.407], [4.436, 5.568, 6.003], [0.708, 10.421, 5.942], [1.07, 2.99, 9.858], [4.964, 9.688, 6.002], [10.241, 6.297, 6.797], [1.336, 2.779, 5.899], [7.125, 8.667, 13.306], [2.262, 4.92, 12.838], [7.645, 1.477, 11.853], [2.584, 3.246, 10.42], [9.175, 1.763, 11.707], [3.238, 6.158, 12.346], [6.617, 5.744, 11.96], [2.011, 4.146, 6.531], [10.048, 0.844, 12.805], [1.316, 8.785, 8.028], [4.153, 4.334, 8.483], [0.841, 5.388, 12.196], [5.995, 3.208, 6.474], [0.04, 7.7, 6.019], [4.352, 5.691, 7.624], [7.139, 7.22, 14.059], [9.674, 0.594, 15.597], [7.597, 3.036, 6.368], [9.241, 5.176, 6.13], [2.905, 10.217, 9.553], [9.872, 4.846, 11.916], [6.543, 7.026, 10.977], [9.753, 3.099, 7.84], [7.251, 8.334, 11.698], [5.626, 4.54, 5.609], [3.855, 8.33, 7.923], [4.02, 8.399, 6.294], [4.667, 7.1, 5.557], [5.421, 1.825, 5.87], [1.115, 1.322, 8.05], [5.124, 10.474, 10.877], [2.792, 3.655, 7.884], [5.012, 0.698, 8.22], [2.661, 8.774, 8.946], [3.067, 4.83, 5.489], [2.545, 3.495, 12.023], [8.626, 5.834, 9.185], [5.749, 0.341, 19.83], [10.405, 8.442, 17.571], [2.235, 2.02, 23.509], [5.792, 5.562, 19.719], [4.06, 9.379, 19.359], [5.779, 8.322, 19.628], [7.484, 8.418, 23.082], [2.233, 5.831, 21.987], [0.484, 8.419, 23.085], [0.484, 3.167, 23.084], [7.484, 6.944, 21.694], [2.15, 8.351, 19.34], [0.483, 9.669, 21.5], [0.388, 0.351, 17.862], [0.485, 1.696, 21.695], [5.735, 7.272, 23.508], [0.485, 4.419, 21.502], [5.766, 6.746, 18.067], [9.232, 9.712, 23.456], [7.367, 2.837, 17.834], [4.19, 7.976, 17.75], [0.502, 5.754, 17.802], [9.233, 2.02, 23.508], [7.467, 0.378, 17.819], [3.985, 8.417, 23.086], [7.483, 1.695, 21.694], [5.707, 1.592, 18.141], [5.733, 5.831, 21.986], [8.924, 3.302, 16.006], [2.193, 5.597, 19.835], [5.702, 3.043, 19.6], [7.881, 5.289, 17.793], [2.234, 7.271, 23.511], [9.204, 8.22, 19.768], [5.733, 0.582, 21.984], [9.234, 7.27, 23.51], [3.909, 2.752, 17.792], [2.058, 8.168, 16.281], [3.982, 4.417, 21.503], [0.307, 9.533, 19.439], [7.483, 9.668, 21.499], [2.315, 6.909, 17.981], [3.982, 9.667, 21.501], [4.11, 0.226, 17.855], [2.231, 9.712, 23.459], [2.233, 0.582, 21.985], [0.484, 6.945, 21.695], [9.234, 0.583, 21.983], [5.734, 2.022, 23.509], [5.733, 4.463, 23.461], [2.214, 0.339, 19.78], [9.34, 3.015, 19.278], [7.484, 3.167, 23.085], [3.984, 1.695, 21.696], [3.754, 5.494, 17.862], [3.984, 6.944, 21.698], [7.482, 4.418, 21.502], [2.231, 4.462, 23.462], [7.581, 4.103, 19.444], [9.234, 5.832, 21.986], [7.49, 9.496, 19.335], [9.275, 5.529, 19.878], [2.194, 3.03, 19.614], [2.264, 1.531, 18.089], [3.913, 4.15, 19.376], [9.233, 4.461, 23.458], [0.706, 2.87, 17.552], [9.262, 1.874, 17.432], [5.734, 9.713, 23.458], [0.55, 4.207, 19.292], [9.209, 6.869, 18.289], [3.984, 3.167, 23.086], [7.046, 4.465, 14.227], [9.208, 0.256, 19.884], [6.064, 2.1, 13.457], [7.385, 10.33, 10.36], [7.487, 7.892, 17.824], [4.03, 9.514, 15.819], [8.288, 9.623, 13.815], [0.356, 9.337, 14.368], [2.27, 4.527, 14.369], [0.866, 9.62, 16.204], [3.946, 4.237, 15.905], [0.44, 4.383, 15.758], [7.08, 4.017, 16.148], [2.144, 1.835, 13.741], [2.131, 0.501, 16.096], [5.876, 5.491, 16.41]]}, "structure_after_r2SCAN": {"cell_angstrom": [10.5, 10.5, 29.0], "elements": "O O O O O Si O Si O O O O Si O Si O Si O Si O O O O Si O Si Si Si O Si O O O Si O Si Si O Si Si O O Si O O Si O Si O O O O O O O Si Si O O O O Si O O O O O O Si O O Si O O O O Hf O Hf Hf Hf Hf O O O O O O O Hf O O O O O O Hf O Hf Hf O O O O O O Hf O O O O Hf O Hf O O O Hf O Hf O O O O Hf O O O O O Hf Hf Hf O O Hf Hf O O Hf O Hf Hf Hf O O Na Na O Na O O O Ta Na Na Ta Na O O", "tags": "1110100010101001100111111110100100011111110100100011001110100000010000101121112222212122212111212212111121221121212122222211221222121111121121121111111111111111", "positions_angstrom": [[3.636, 2.049, 10.103], [2.495, 7.677, 10.125], [5.942, 2.67, 15.78], [7.817, 4.798, 8.255], [9.025, 5.736, 12.931], [1.522, 1.25, 6.504], [5.402, 3.393, 7.998], [4.64, 0.647, 6.636], [5.703, 9.443, 13.405], [2.52, 8.545, 5.684], [3.617, 4.513, 9.979], [1.077, 5.396, 6.985], [4.216, 0.637, 9.671], [9.558, 6.74, 8.216], [8.636, 4.002, 7.099], [9.517, 1.416, 9.999], [3.535, 7.457, 11.362], [3.071, 0.876, 6.39], [10.462, 2.067, 8.858], [3.522, 8.831, 12.225], [4.992, 7.366, 10.613], [7.441, 6.863, 9.613], [4.024, 0.88, 13.139], [7.444, 5.782, 13.266], [9.715, 3.29, 12.05], [9.649, 10.45, 13.964], [4.536, 10.101, 12.419], [1.106, 8.886, 6.402], [9.445, 5.203, 10.37], [4.436, 5.568, 6.003], [0.708, 10.421, 5.942], [1.075, 2.985, 9.854], [4.964, 9.688, 6.002], [10.241, 6.297, 6.797], [1.336, 2.779, 5.899], [7.115, 8.687, 13.248], [2.293, 4.955, 12.794], [7.588, 1.604, 11.777], [2.587, 3.244, 10.421], [9.128, 1.828, 11.648], [3.283, 6.172, 12.296], [6.622, 5.787, 11.865], [2.011, 4.146, 6.531], [9.995, 0.84, 12.644], [1.316, 8.785, 8.028], [4.153, 4.334, 8.483], [0.876, 5.412, 12.135], [5.995, 3.208, 6.474], [0.04, 7.7, 6.019], [4.352, 5.691, 7.624], [7.159, 7.233, 13.979], [9.718, 0.652, 15.424], [7.597, 3.036, 6.368], [9.241, 5.176, 6.13], [2.902, 10.225, 9.531], [9.901, 4.874, 11.884], [6.537, 7.084, 10.909], [9.753, 3.099, 7.84], [7.245, 8.383, 11.633], [5.626, 4.54, 5.609], [3.855, 8.33, 7.923], [4.02, 8.399, 6.294], [4.667, 7.1, 5.557], [5.421, 1.825, 5.87], [1.115, 1.322, 8.05], [5.126, 10.469, 10.854], [2.792, 3.655, 7.884], [5.012, 0.698, 8.22], [2.661, 8.774, 8.946], [3.067, 4.83, 5.489], [2.559, 3.508, 12.016], [8.626, 5.834, 9.185], [5.807, 0.464, 19.568], [10.442, 8.565, 17.309], [2.305, 2.157, 23.25], [5.898, 5.697, 19.456], [4.111, 9.521, 19.11], [5.83, 8.443, 19.365], [7.555, 8.555, 22.823], [2.303, 5.969, 21.728], [0.555, 8.556, 22.825], [0.555, 3.305, 22.825], [7.555, 7.082, 21.435], [2.196, 8.481, 19.075], [0.554, 9.807, 21.24], [0.492, 0.447, 17.629], [0.555, 1.834, 21.435], [5.806, 7.41, 23.249], [0.555, 4.556, 21.242], [5.796, 6.888, 17.825], [9.303, 9.849, 23.196], [7.466, 2.918, 17.653], [4.235, 8.117, 17.501], [0.573, 5.882, 17.547], [9.304, 2.157, 23.249], [7.52, 0.469, 17.557], [4.055, 8.555, 22.826], [7.554, 1.832, 21.435], [5.757, 1.724, 17.88], [5.804, 5.968, 21.727], [8.996, 3.333, 15.788], [2.265, 5.734, 19.569], [5.758, 3.181, 19.337], [8.044, 5.343, 17.501], [2.304, 7.408, 23.251], [9.261, 8.343, 19.509], [5.804, 0.719, 21.724], [9.304, 7.408, 23.25], [3.953, 2.886, 17.554], [2.123, 8.278, 16.033], [4.052, 4.555, 21.244], [0.36, 9.637, 19.201], [7.554, 9.806, 21.239], [2.383, 7.023, 17.742], [4.053, 9.805, 21.242], [4.158, 0.357, 17.599], [2.302, 9.85, 23.199], [2.304, 0.72, 21.726], [0.555, 7.083, 21.436], [9.305, 0.72, 21.724], [5.804, 2.159, 23.25], [5.804, 4.6, 23.201], [2.3, 0.464, 19.538], [9.424, 3.145, 19.069], [7.554, 3.304, 22.825], [4.055, 1.833, 21.436], [3.848, 5.636, 17.624], [4.054, 7.081, 21.439], [7.552, 4.556, 21.242], [2.302, 4.6, 23.202], [7.658, 4.238, 19.208], [9.305, 5.969, 21.726], [7.541, 9.607, 19.074], [9.337, 5.67, 19.623], [2.258, 3.159, 19.379], [2.328, 1.658, 17.861], [3.978, 4.271, 19.133], [9.304, 4.598, 23.198], [0.763, 2.976, 17.334], [9.336, 1.945, 17.273], [5.805, 9.85, 23.198], [0.615, 4.332, 19.05], [9.27, 6.987, 18.024], [4.055, 3.304, 22.826], [7.077, 4.451, 14.045], [9.275, 0.401, 19.593], [6.062, 2.19, 13.389], [7.365, 10.426, 10.328], [7.541, 7.981, 17.57], [4.079, 9.673, 15.599], [8.253, 9.673, 13.736], [0.347, 9.363, 14.164], [2.311, 4.598, 14.327], [0.93, 9.718, 15.972], [4.061, 4.354, 15.726], [0.453, 4.5, 15.616], [7.179, 4.07, 15.983], [2.261, 1.944, 13.864], [2.177, 0.626, 15.835], [5.988, 5.559, 16.208]]}, "run_times": ["melt and quench of 2 cells with the learned potential PET-MAD, 64 runs (160 atoms): 1,994 to 6,026 s each on 4 vCPUs (AMD EPYC, Intel Xeon).", "r²SCAN relaxation, 127 runs (160 atoms): 106 to 1,113 s each on 16 vCPUs (AMD EPYC, Intel Xeon).", "HSE06 single point, 4 runs (160 atoms): 590 to 739 s each on 16 vCPUs (AMD EPYC, Intel Xeon)."]}